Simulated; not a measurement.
{"formula": "Na4PtSc3O8", "space_group": "C2/m", "property": "effective masses", "method": {"name": "r²SCAN without spin–orbit coupling or phonons, as the bare bands' conductivity masses, averaged over each edge's carriers at 300 K", "program": "The DFT code and BoltzTraP2 26.3.1", "known_error": "We have no test on magnets or on bands as narrow as its holes', whose masses depend strongly on the functional, and whose real carriers often hop as small polarons."}, "notes": ["A carrier's mass is the harmonic mean over directions.", "The distance to the next band is the least at one k-point, among the states within 0.1 eV of the edge.", "Spin–orbit coupling on its heavy atoms can change the masses markedly.", "The moments are held in their order, which a real crystal may have lost at 300 K. Another order, even of nearly the same energy, can halve or double a heavy mass.", "The calculated cell is nearly 8 copies of a smaller one. That folds the bands, so the next band can be the same one, brought from another wavevector.", "The remaining notes are on the crystal's structure and ground state.", "The magnetic orders were compared without spin–orbit coupling, which is strong on Pt, and can change which is lowest.", "r²SCAN can choose the wrong magnetic order, or give one to a crystal that really has none."], "caution": "Some of these results are doubtful; see the notes after them.", "values": {"electron_mass_mₑ": 2.7, "electron_masses_by_direction_mₑ": {"along a": 1.2, "along b": 4.2, "normal to the ab plane": 27}, "electron_density_of_states_mass_mₑ": 5.6, "effective_density_of_conduction_states_at_300_K_per_cm3": 3.3e+20, "distance_to_the_next_conduction_band_of_its_spin_eV": 0.6, "hole_mass_mₑ": 8.9, "hole_masses_by_direction_mₑ": {"at 16° from a": 7.0, "along b": 7.0, "at 16° from the normal to the ab plane": 19}, "hole_density_of_states_mass_mₑ": 9.8, "effective_density_of_valence_states_at_300_K_per_cm3": 7.7e+20, "distance_to_the_next_valence_band_of_its_spin_eV": 0.73}, "structure": {"cell": {"a": 11.085, "b": 6.206, "c": 6.468, "beta": 123.06}, "sites": [["Na", "2a", 0, 0, 0], ["Na", "2b", 0, 0.5, 0], ["Na", "4e", 0.25, 0.25, 0], ["Pt", "2c", 0, 0, 0.5], ["Sc", "2d", 0, 0.5, 0.5], ["Sc", "4f", 0.25, 0.25, 0.5], ["O", "4i", 0.2601, 0, 0.7272], ["O", "4i", 0.27, 0, 0.2972], ["O", "8j", 0.0167, 0.2452, 0.2962]], "relaxed_in": "r²SCAN", "starting_structure": "a calculated one from the Alexandria database"}, "ground_state": {"method": "r²SCAN", "program": "dft", "energy_above_hull_meV_per_atom": 69, "magnetic_order": "antiferromagnetic"}, "notes_on_the_results": {"notes": ["The gap of these bands, 1.22 eV, is well under HSE06's, 2.39, so their edges may be other states than the real ones, or have other shapes.", "The remaining notes are on the crystal's structure and ground state.", "Without a U, the gap in r²SCAN of a compound with moments on an open d shell can be several times too narrow."]}, "run_times": {"this_property": ["r²SCAN single point with band energies, 6 runs (32 atoms, 108 k-points, spin-polarised): from 40 s (bands at 1 k-point) to 2.7 min (bands at 320 k-points) on 16 vCPUs, summing to 9.8 min.", "BoltzTraP2, band interpolation and Boltzmann transport (32 atoms, 4 bands, 557 irreducible k-points): 6 s on 4 vCPUs (AMD EPYC).", "Together these used 2.6 vCPU-hours."]}}